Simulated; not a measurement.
{"formula": "LiN3·H2O", "space_group": "P6_3/mcm", "property": "relaxed structure and formation energy", "method": {"name": "r²SCAN", "program": "dft", "known_error": "On compounds other than oxides and halides in our tests, it missed measured formation enthalpies by 0.06 eV per atom and volumes by 1.6% on average. Its competing phases and elements may have used any of our builds. Put on one zero, their energies agreed within 0.13 meV per atom in nine of ten, but about one magnetic run in fifty ended in another state."}, "notes": ["The hull is built from a list of measured and predicted phases of these elements, in the same method. Most of those were relaxed by a learned potential and then loosely by DFT, which in a few left the potential's cell as it was.", "The formation energy leaves out zero-point energy, which matters with so much hydrogen.", "A label such as Li1 counts that element's sites, in the structure's order.", "The formation energy is relative to bcc Li, O₂ molecules, N₂ molecules and H₂ molecules.", "Our list of phases has no other structure of this formula, so none was compared.", "r²SCAN makes azides too stable beside N₂. In our tests without dispersion, 11 metal azides all came out below their measured formation enthalpies (Gray and Waddington, 1956, Proc. R. Soc. Lond. A 235, 106), by 0.5 to 1.1 eV for each N₃ group. So an azide can seem stable though the real one would release energy by giving off N₂.", "The gap in r²SCAN is typically 20 to 30% too narrow, by our tests."], "caution": "Some of these results are doubtful; see the notes after them.", "values": {"formation_energy_eV_per_atom": -0.544, "energy_above_hull_meV_per_atom": 230, "cohesive_energy_eV_per_atom": 3.9, "band_gap_eV": 4.14, "gap_is_direct": true, "least_direct_gap_eV": 4.14, "density_g_per_cm3": 1.67, "volume_Å3_per_atom": 9.54, "magnetic_order": "none", "dimensions_of_bonding": 3, "is_polar": false, "nearest_neighbours_Å": {"O–H": 0.98, "N–N": 1.17, "Li–O": 2.14, "Li–N": 2.21}, "neighbours": {"Li1": "6 O at 2.14 Å [LiO₆ octahedron, angles 83 to 97°]", "Li2": "6 N at 2.21 Å [LiN₆ octahedron, angles 85 to 96°]", "O": "2 H at 0.98 Å (107° apart) and 2 Li at 2.14 Å (Li–O–Li 80°)", "N1": "2 N at 1.17 Å (178° apart)", "N2": "1 N at 1.17 Å and 2 Li at 2.21 Å", "H": "1 O at 0.98 Å, facing 1 N at 1.94 Å (O–H···N 163°)"}, "shortest_distances_of_other_pairs_Å": {"Li–Li": 2.75}, "lowest_mixture_of_other_formulas": [{"formula": "LiOH", "space_group": "P4/nmm", "share_of_atoms": 0.429, "formation_energy_eV_per_atom": -1.642, "structure_is_from": "the Materials Project"}, {"formula": "N2", "space_group": "Pa-3", "share_of_atoms": 0.381, "formation_energy_eV_per_atom": -0.016, "structure_is_from": "the Materials Project"}, {"formula": "NH3", "space_group": "P2_13", "share_of_atoms": 0.191, "formation_energy_eV_per_atom": -0.34, "structure_is_from": "the Materials Project"}], "energy_above_that_mixture_meV_per_atom": 230}, "measured": ["Measured at an unlisted temperature: a = 9.240 Å and c = 5.601 Å (Reckeweg and Simon, Zeitschrift für Naturforschung B 58, 1097, 2003; COD 7222770). The relaxed volume is 3.3% smaller. In the measured cell, the relaxed fractional coordinates put every atom but H within 0.04 Å of its measured place, and every H within 0.17 Å. A measured place of H is often rough, above all where it was found with X-rays, which hardly see H and put it too near the atom that it is bonded to.", "Measured: volume 9.86 Å³/atom (diffraction)."], "structure": {"cell": {"a": 9.173, "c": 5.496}, "sites": [["Li", "2b", 0, 0, 0], ["Li", "4d", "1/3", "2/3", 0], ["O", "6g", 0.1782, 0, 0.25], ["N", "6g", 0.5952, 0, 0.25], ["N", "12j", 0.1475, 0.671, 0.25], ["H", "12j", 0.0987, 0.2908, 0.25]], "relaxed_in": "r²SCAN", "before_relaxation": {"source": "a measured one from the Crystallography Open Database", "space_group": "P6_3/mcm", "cell": {"a": 9.24, "c": 5.601}, "sites": [["Li", "2b", 0, 0, 0], ["Li", "4d", "1/3", "2/3", 0], ["O", "6g", 0.1787, 0, 0.25], ["N", "6g", 0.5913, 0, 0.25], ["N", "12j", 0.1464, 0.6672, 0.25], ["H", "12j", 0.079, 0.275, 0.25]]}}, "notes_on_the_results": {"notes": ["DFT reaches this structure both by itself and after a learned potential has taken the relaxation's first steps. Its relaxation looked for no distortion of lower symmetry, except any that an order of spins or orbitals brings. A separate calculation of its harmonic phonons, in the same method, gave an imaginary mode. That may mean that the crystal would distort at 0 K. These values are for the structure as given.", "Through its 6 O, Li1 shares faces with 2 Li. Through its 6 N, Li2 shares faces with 2 Li.", "The relaxed crystal is itself among the listed phases, one from the Materials Project, and the Materials Project or the COD lists a sample in its space group.", "No moments survive from a start with parallel spins.", "The band gap is direct, at Γ."]}, "run_times": {"relaxation_and_ground_state": ["The learned potential PET-MAD, first guess at the structure, which DFT may not use (42 atoms): 19 s on 4 vCPUs (AMD EPYC).", "r²SCAN single point, 2 runs (42 atoms, 36 k-points, spin-polarised): 20 to 22 s each on 4 vCPUs (AMD EPYC).", "r²SCAN relaxation, 4 runs (42 atoms): from 11 s (36 k-points, 7 steps) to 16 s (112 k-points, 2 steps) on 16 vCPUs (AMD EPYC), summing to 50 s.", "r²SCAN single point with band energies (42 atoms, 45 k-points, bands at 45 k-points): 11 s on 16 vCPUs (AMD EPYC).", "r²SCAN single point with band energies (42 atoms, 45 k-points, bands at 3 k-points): 16 s on 4 vCPUs (AMD EPYC).", "Together these used 21 vCPU-minutes."]}}